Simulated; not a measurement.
{"material": "amorphous SiO₂/largely crystalline HfO₂ with an oxide layer of 75% P and 25% Li", "family": "dipole layers between amorphous silica and largely crystalline hafnia", "design": {"dopant": "Li", "codopant": "P", "share": 75}, "added_cations_1e14_per_cm2": {"Li": 1.81, "P": 5.44}, "method": "Learned potentials made this structure. NEP89 quenched the two films, and PET-MAD relaxed them, and then, with every mass set to 25 u, melted the middle of the stack at 5000 K, held it at 3200 K for 4.5 ps, cooled it to 1400 K in 9 ps and then to 100 K, and relaxed it. r²SCAN at 500 eV (PAW, Γ point, dipole correction) then relaxed it for up to 12 steps, towards 0.12 eV/Å. Atoms tagged 0 stayed where the potentials put them, and those tagged 2 moved as one body. The undoped stacks' and crystalline oxides' values were calculated beforehand in the DFT code, with the same PAW files. A threshold shift is the vacuum step of a blank, which is the same stack with a layer of HfO₂, less this stack's. In trials with P alone, no chain of bonds joined the silica to the hafnia in 3 of 16 cells. The shift of such a cell is that of two separate faces with the oxide between them, and not of a bonded gate stack.", "check_against_measurements": "This method missed its check: for six elements, differences between mean shifts were 0.32 V off, where 0.25 was allowed and predicting no change gives 0.44. That supports a large change's direction, and not its size. The other quantities are unchecked. No measured shift was compared for Li. No measured shift was compared for P.", "limits": "There is no silicon channel, gate metal or fixed charge, and the layer was put at the interface by hand. The potentials have no explicit long-range electrostatics. PET-MAD's energies favour large dipoles more than r²SCAN's do, so it probably exaggerates differences between layers. The slab's free faces can set its gap. The melt's height is fixed by an assumed volume for each oxide, which the added thickness mostly repeats.", "note": "This is one small glass. Its step scatters from glass to glass by 0.6 to 1.2 V, depending on the layer, so only the mean of many is a prediction. A state's shares are as the DFT code divides it among the atoms, and another division would give other shares.", "zero_of_the_shifts": "The blank only adds HfO₂ to HfO₂, which should shift nothing, yet its vacuum step lies 0.26 ± 0.05 V from that of the stack with no layer, for an unknown cause. So the zero of these shifts is unsure by about that much, and those from the blank were mostly more negative than the measured ones.", "threshold_shift_of_all_cells_V": {"mean": -0.681, "standard_error": 0.123, "cells": 127, "mean_from_the_stack_with_no_layer": -0.417}, "r2SCAN": {"vacuum_step_hafnia_less_silica_eV": 1.131, "slab_gap_eV": 2.925, "highest_filled_state_shares": {"Si": 0.0, "O": 0.95, "Hf": 0.05, "P": 0.0, "Li": 0.0}, "lowest_empty_state_shares": {"Si": 0.31, "O": 0.67, "Hf": 0.0, "P": 0.0, "Li": 0.02}, "threshold_shift_V": -2.378, "largest_force_left_eV_per_angstrom": 0.1, "dopants": {"Li": {"effective_coordination_number": 2.45, "oxygen_bond_angstrom": 1.906, "share_of_its_oxygens_on_Si": 0.8, "share_of_its_oxygens_on_Hf": 0.0}, "P": {"effective_coordination_number": 3.85, "oxygen_bond_angstrom": 1.532, "share_of_its_oxygens_on_Si": 0.14, "share_of_its_oxygens_on_Hf": 0.68}}, "Si_O_Si_bridges": 46, "oxygens_on_one_Si": 4, "O_O_bonds": 0}, "structure_from_the_learned_potentials": {"cell_angstrom": [10.5, 10.5, 30.0], "elements": "Si O O O O O O Si O Si O O Si O Si Si O O O O O O O Si O Si Si Si O Si O O Si O Si O O O Si Si O O O O O O Si Si O O O O O O Si Si O O O O O Si Si O O O O Si O Si O Si Hf O O Hf O O Hf Hf Hf O O Hf O O Hf O O O O O O Hf Hf O O Hf O O O O O O O O Hf O O Hf O O Hf Hf O O Hf O O O O O O Hf O Hf O O O Hf O O O Hf Hf Hf Hf O O O O O Hf Hf O P O P O O O O P O Li O O O Li O O P O P O O O P", "tags": "111010101010111010011001010101100011111010010110000111001101001101000001211112221112221121212212111211121112221221221211222121111212212121212222111111111111111111111111", "positions_angstrom": [[7.003, 3.737, 13.207], [2.613, 10.159, 11.478], [1.964, 2.12, 11.963], [4.388, 4.452, 6.305], [2.295, 7.575, 11.94], [7.135, 4.186, 6.238], [9.981, 1.157, 11.388], [8.097, 5.47, 6.614], [7.106, 2.405, 12.351], [2.338, 1.19, 6.049], [6.367, 1.373, 10.037], [5.652, 2.505, 7.682], [5.627, 7.43, 9.865], [6.982, 6.566, 10.093], [9.162, 4.782, 11.644], [0.326, 8.301, 8.674], [5.86, 8.745, 10.785], [5.387, 7.601, 8.283], [7.51, 8.94, 7.216], [6.915, 0.007, 12.294], [4.046, 6.243, 13.352], [2.685, 3.723, 8.017], [7.8, 0.941, 7.807], [0.481, 2.313, 11.224], [9.202, 10.196, 5.661], [6.206, 1.293, 11.637], [0.176, 9.542, 5.992], [3.45, 6.509, 11.848], [9.549, 5.746, 5.913], [3.142, 1.197, 11.34], [9.764, 6.272, 11.406], [5.148, 8.707, 6.021], [6.307, 1.23, 8.454], [0.181, 9.492, 7.606], [1.671, 8.885, 11.231], [5.633, 4.403, 12.689], [9.517, 8.176, 9.642], [4.335, 6.735, 10.53], [7.368, 5.192, 9.333], [5.132, 10.328, 6.277], [8.292, 4.665, 12.996], [1.743, 5.409, 6.077], [5.978, 4.854, 8.519], [3.075, 4.86, 11.728], [0.517, 6.892, 7.884], [3.35, 1.692, 9.79], [4.09, 4.624, 13.055], [0.481, 6.482, 6.31], [0.49, 7.967, 5.524], [2.345, 2.781, 5.592], [3.814, 0.568, 5.732], [5.904, 8.399, 13.461], [1.596, 8.596, 9.636], [10.489, 3.846, 11.67], [2.765, 4.144, 6.447], [6.256, 7.944, 6.952], [8.111, 4.31, 10.469], [8.162, 8.268, 12.048], [8.501, 5.274, 8.189], [4.613, 1.35, 12.009], [6.557, 0.323, 5.614], [7.849, 10.387, 6.545], [6.707, 8.934, 12.159], [0.159, 8.851, 11.857], [1.267, 0.123, 5.42], [0.99, 2.758, 9.679], [5.297, 0.058, 7.903], [2.272, 2.344, 8.763], [1.971, 1.234, 7.633], [5.749, 4.013, 7.128], [7.004, 6.656, 6.334], [9.487, 7.868, 11.244], [10.002, 2.272, 24.145], [6.222, 9.631, 18.109], [4.662, 4.086, 20.971], [8.673, 5.064, 18.819], [7.492, 4.532, 20.351], [3.604, 4.021, 24.572], [2.161, 7.519, 23.05], [4.752, 5.769, 24.138], [0.756, 3.327, 17.413], [0.397, 1.533, 16.564], [4.615, 4.042, 16.171], [10.0, 5.771, 24.153], [6.002, 5.77, 22.553], [6.044, 0.519, 24.519], [0.87, 2.183, 20.437], [10.044, 3.501, 19.027], [8.852, 7.522, 24.58], [3.141, 10.094, 18.027], [8.855, 0.528, 24.58], [2.122, 0.626, 20.848], [8.853, 4.02, 24.575], [4.75, 9.267, 24.143], [2.51, 9.35, 19.739], [0.751, 9.264, 22.568], [6.428, 1.597, 16.437], [5.89, 5.612, 20.482], [8.754, 2.436, 16.15], [0.795, 4.023, 24.518], [6.849, 7.406, 20.93], [1.987, 2.484, 18.717], [8.328, 8.852, 19.407], [3.279, 9.268, 22.756], [9.885, 6.21, 19.801], [2.148, 7.523, 21.017], [5.627, 5.663, 16.978], [8.531, 2.272, 22.756], [0.795, 0.521, 24.518], [7.417, 7.521, 23.046], [5.824, 7.001, 15.489], [3.603, 7.519, 24.57], [10.002, 9.271, 24.155], [1.238, 5.976, 20.301], [8.53, 9.273, 22.769], [3.276, 5.77, 22.754], [9.54, 9.749, 20.711], [0.758, 2.27, 22.562], [2.145, 3.693, 15.944], [0.504, 9.225, 19.626], [0.75, 5.774, 22.566], [3.282, 2.268, 22.761], [6.044, 4.026, 24.518], [3.793, 3.469, 19.361], [3.604, 0.517, 24.574], [6.316, 9.24, 20.271], [4.406, 8.913, 20.2], [7.172, 6.44, 18.086], [1.903, 4.072, 20.827], [7.418, 0.522, 23.052], [9.565, 7.516, 16.92], [8.529, 5.772, 22.765], [6.043, 7.516, 24.514], [8.035, 8.809, 17.463], [7.415, 4.023, 23.046], [4.732, 0.404, 17.291], [4.75, 2.27, 24.151], [9.557, 0.558, 14.614], [6.004, 2.276, 22.568], [9.799, 1.113, 20.361], [0.794, 7.522, 24.528], [6.004, 9.266, 22.561], [2.166, 4.019, 23.045], [2.167, 0.518, 23.047], [7.152, 4.004, 17.162], [3.52, 3.161, 15.565], [2.034, 7.38, 18.631], [2.35, 6.43, 17.504], [4.825, 5.159, 18.753], [1.34, 6.586, 16.315], [3.721, 1.702, 15.839], [2.043, 5.062, 18.267], [9.574, 0.996, 16.019], [3.586, 3.439, 14.003], [9.546, 0.145, 12.823], [7.372, 8.889, 15.477], [6.901, 3.44, 14.796], [4.925, 9.434, 15.574], [1.539, 4.535, 10.653], [8.971, 0.045, 17.047], [9.963, 6.294, 14.684], [7.226, 2.814, 16.19], [4.725, 1.941, 18.64], [10.228, 6.396, 16.114], [9.973, 5.07, 16.959], [3.708, 6.558, 16.899], [7.449, 0.194, 21.0], [5.966, 8.478, 15.052]]}, "structure_after_r2SCAN": {"cell_angstrom": [10.5, 10.5, 30.0], "elements": "Si O O O O O O Si O Si O O Si O Si Si O O O O O O O Si O Si Si Si O Si O O Si O Si O O O Si Si O O O O O O Si Si O O O O O O Si Si O O O O O Si Si O O O O Si O Si O Si Hf O O Hf O O Hf Hf Hf O O Hf O O Hf O O O O O O Hf Hf O O Hf O O O O O O O O Hf O O Hf O O Hf Hf O O Hf O O O O O O Hf O Hf O O O Hf O O O Hf Hf Hf Hf O O O O O Hf Hf O P O P O O O O P O Li O O O Li O O P O P O O O P", "tags": "111010101010111010011001010101100011111010010110000111001101001101000001211112221112221121212212111211121112221221221211222121111212212121212222111111111111111111111111", "positions_angstrom": [[6.976, 3.758, 13.241], [2.614, 10.165, 11.449], [1.967, 2.12, 11.935], [4.388, 4.452, 6.305], [2.291, 7.59, 11.906], [7.135, 4.186, 6.238], [9.962, 1.158, 11.366], [8.097, 5.47, 6.614], [7.108, 2.43, 12.37], [2.338, 1.19, 6.049], [6.383, 1.416, 10.028], [5.652, 2.505, 7.682], [5.657, 7.468, 9.864], [6.992, 6.572, 10.077], [9.142, 4.782, 11.644], [0.326, 8.301, 8.674], [5.923, 8.808, 10.722], [5.387, 7.601, 8.283], [7.51, 8.94, 7.216], [7.03, 0.04, 12.22], [4.043, 6.263, 13.325], [2.685, 3.723, 8.017], [7.8, 0.941, 7.807], [0.474, 2.305, 11.215], [9.202, 10.196, 5.661], [6.234, 1.315, 11.633], [0.176, 9.542, 5.992], [3.461, 6.548, 11.83], [9.549, 5.746, 5.913], [3.152, 1.195, 11.331], [9.76, 6.26, 11.366], [5.148, 8.707, 6.021], [6.307, 1.23, 8.454], [0.181, 9.492, 7.606], [1.654, 8.902, 11.222], [5.574, 4.351, 12.709], [9.513, 8.173, 9.633], [4.367, 6.799, 10.538], [7.368, 5.189, 9.336], [5.132, 10.328, 6.277], [8.242, 4.706, 12.97], [1.743, 5.409, 6.077], [5.978, 4.854, 8.519], [3.085, 4.909, 11.656], [0.517, 6.892, 7.884], [3.361, 1.7, 9.779], [4.036, 4.647, 13.03], [0.481, 6.482, 6.31], [0.49, 7.967, 5.524], [2.345, 2.781, 5.592], [3.814, 0.568, 5.732], [5.801, 8.552, 13.385], [1.597, 8.611, 9.619], [10.465, 3.834, 11.672], [2.765, 4.144, 6.447], [6.256, 7.944, 6.952], [8.107, 4.295, 10.455], [8.139, 8.226, 12.042], [8.501, 5.274, 8.189], [4.638, 1.317, 11.989], [6.557, 0.323, 5.614], [7.849, 10.387, 6.545], [6.722, 8.972, 12.135], [0.152, 8.84, 11.835], [1.267, 0.123, 5.42], [0.984, 2.752, 9.667], [5.297, 0.058, 7.903], [2.272, 2.344, 8.763], [1.971, 1.234, 7.633], [5.749, 4.013, 7.128], [7.004, 6.656, 6.334], [9.482, 7.864, 11.245], [9.796, 2.562, 24.091], [6.008, 9.802, 18.052], [4.483, 4.342, 20.948], [8.511, 5.321, 18.755], [7.304, 4.844, 20.264], [3.398, 4.311, 24.518], [1.956, 7.81, 22.996], [4.547, 6.059, 24.084], [0.562, 3.521, 17.361], [0.284, 1.672, 16.551], [4.528, 4.256, 15.966], [9.794, 6.061, 24.099], [5.796, 6.06, 22.499], [5.838, 0.809, 24.465], [0.648, 2.466, 20.399], [9.855, 3.77, 18.971], [8.647, 7.813, 24.526], [2.899, 10.329, 17.924], [8.65, 0.818, 24.526], [1.906, 0.919, 20.78], [8.648, 4.31, 24.521], [4.545, 9.557, 24.089], [2.29, 9.639, 19.676], [0.546, 9.555, 22.514], [6.292, 1.782, 16.512], [5.677, 5.879, 20.446], [8.64, 2.608, 16.407], [0.589, 4.313, 24.464], [6.594, 7.68, 20.851], [1.784, 2.745, 18.686], [8.128, 9.092, 19.37], [3.074, 9.558, 22.702], [9.713, 6.472, 19.711], [2.006, 7.787, 20.946], [5.433, 5.873, 16.921], [8.325, 2.563, 22.702], [0.59, 0.812, 24.464], [7.211, 7.812, 22.992], [5.646, 7.219, 15.437], [3.398, 7.81, 24.516], [9.797, 9.561, 24.101], [1.065, 6.261, 20.239], [8.324, 9.564, 22.715], [3.07, 6.06, 22.7], [9.338, 10.018, 20.667], [0.553, 2.56, 22.508], [2.044, 3.869, 15.956], [0.293, 9.403, 19.627], [0.544, 6.064, 22.512], [3.077, 2.559, 22.707], [5.839, 4.316, 24.464], [3.602, 3.69, 19.368], [3.399, 0.808, 24.52], [6.115, 9.539, 20.237], [4.193, 9.322, 20.146], [7.008, 6.743, 17.939], [1.732, 4.361, 20.768], [7.212, 0.813, 22.998], [9.383, 7.692, 16.826], [8.323, 6.063, 22.711], [5.838, 7.806, 24.46], [7.811, 8.902, 17.458], [7.209, 4.313, 22.992], [4.539, 0.6, 17.296], [4.545, 2.56, 24.096], [9.29, 0.909, 14.624], [5.799, 2.566, 22.514], [9.624, 1.356, 20.214], [0.588, 7.812, 24.474], [5.799, 9.556, 22.507], [1.96, 4.309, 22.991], [1.962, 0.809, 22.993], [6.972, 4.232, 17.157], [3.392, 3.331, 15.516], [1.884, 7.652, 18.534], [2.153, 6.658, 17.436], [4.652, 5.351, 18.688], [1.166, 6.814, 16.228], [3.621, 1.884, 15.806], [1.812, 5.316, 18.208], [9.422, 1.162, 16.074], [3.364, 3.521, 13.931], [9.159, 0.446, 12.867], [7.211, 9.106, 15.418], [6.925, 3.497, 14.818], [4.753, 9.651, 15.449], [1.481, 4.591, 10.704], [8.86, 0.126, 17.02], [9.816, 6.513, 14.574], [7.116, 2.979, 16.283], [4.511, 2.154, 18.615], [10.064, 6.598, 16.012], [9.808, 5.261, 16.83], [3.52, 6.724, 16.826], [7.261, 0.488, 20.94], [5.814, 8.688, 15.0]]}, "run_times": ["melt and quench of 2 cells with the learned potential PET-MAD, 64 runs (168 atoms): 2,181 to 4,657 s each on 4 vCPUs (AMD EPYC, Intel Xeon).", "r²SCAN relaxation, 128 runs (168 atoms): 106 to 568 s each on 16 vCPUs (AMD EPYC, Intel Xeon).", "HSE06 single point, 4 runs (168 atoms): 390 to 736 s each on 16 vCPUs (AMD EPYC, Intel Xeon)."]}